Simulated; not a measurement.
{"series": "A surface atom hands back one end group and leaves with two (the surface: Si₀.₅Ge₀.₅(100)-(2×1), with one X on each dimer atom; the site: atom 52, (*Ge)GeX₃; the atom's end groups: X₃; the atom's bonds to the solid: 1; the earlier steps: 2 × X₂; the group that moves: X)", "what_changes": "the halogen X", "about": "These values are gathered from the members' own records, and the series may have further members that aren't given here. A pair of members is compared in the methods that have both. The methods disagree on it if two put it in opposite orders, each by more than any stated margin, and it's otherwise too close to tell if one is within that margin. Signs are counted likewise. A percentage is null where the mean size is within the margin. Agreement between methods doesn't show that they're right.", "quantities": [{"quantity": "the barrier from the lowest earlier minimum on the surface to the saddle, in eV", "methods_and_checks": [{"for": ["F"], "about": "Plane-wave PAW DFT on slabs in the DFT code, with no zero-point terms. A learned potential proposed the structures, r²SCAN+rVV10 converged them, and any other method is a single point on those. Against seven measured activation energies of eliminations from silanes, halodisilanes and germanes in the gas, r²SCAN+rVV10 with zero-point terms was off by 0.18 eV on average (8%), and missed our mark on the changes between like reactions (0.28 eV off, or about 100% of their mean size). On those molecules ωB97M-V (7%) and CCSD(T) (5%) met our marks. Taking SiF₂, SiCl₂, GeCl₂ or GeBr₂ out of a whole dimer on a perfect (100) terrace needed about twice the energy that their measured desorption temperatures imply (2.1 eV or 93% more, for an assumed prefactor of 10¹⁴ per second), which missed our mark, so a real face probably loses them by another route. RPBE has no dispersion term, so can put a state that dispersion binds, as it does a large adsorbed molecule, far too high. The methods' agreement is therefore also counted without it."}, {"for": ["Cl"], "about": "Plane-wave PAW DFT on slabs in the DFT code, with no zero-point terms. A learned potential proposed the structures, r²SCAN+rVV10 converged them, and any other method is a single point on those. Against seven measured activation energies of eliminations from silanes, halodisilanes and germanes in the gas, r²SCAN+rVV10 with zero-point terms was off by 0.18 eV on average (8%), and missed our mark on the changes between like reactions (0.28 eV off, or about 100% of their mean size). On those molecules ωB97M-V (7%) and CCSD(T) (5%) met our marks. Taking SiF₂, SiCl₂, GeCl₂ or GeBr₂ out of a whole dimer on a perfect (100) terrace needed about twice the energy that their measured desorption temperatures imply (2.1 eV or 93% more, for an assumed prefactor of 10¹⁴ per second), which missed our mark, so a real face probably loses them by another route. RPBE has no dispersion term, so can put a state that dispersion binds, as it does a large adsorbed molecule, far too high. The methods' agreement is therefore also counted without it. A value “on a cluster” is a hybrid's on the slab, corrected to the named method on a cluster that is cut from it, and so isn't independent of that hybrid's."}]}, {"quantity": "the largest rise on the whole way from the reactants to the products, any desorption included, in eV", "methods_and_checks": [{"for": ["F"], "about": "Plane-wave PAW DFT on slabs in the DFT code, with no zero-point terms. A learned potential proposed the structures, r²SCAN+rVV10 converged them, and any other method is a single point on those. Against seven measured activation energies of eliminations from silanes, halodisilanes and germanes in the gas, r²SCAN+rVV10 with zero-point terms was off by 0.18 eV on average (8%), and missed our mark on the changes between like reactions (0.28 eV off, or about 100% of their mean size). On those molecules ωB97M-V (7%) and CCSD(T) (5%) met our marks. Taking SiF₂, SiCl₂, GeCl₂ or GeBr₂ out of a whole dimer on a perfect (100) terrace needed about twice the energy that their measured desorption temperatures imply (2.1 eV or 93% more, for an assumed prefactor of 10¹⁴ per second), which missed our mark, so a real face probably loses them by another route. RPBE has no dispersion term, so can put a state that dispersion binds, as it does a large adsorbed molecule, far too high. The methods' agreement is therefore also counted without it."}, {"for": ["Cl"], "about": "Plane-wave PAW DFT on slabs in the DFT code, with no zero-point terms. A learned potential proposed the structures, r²SCAN+rVV10 converged them, and any other method is a single point on those. Against seven measured activation energies of eliminations from silanes, halodisilanes and germanes in the gas, r²SCAN+rVV10 with zero-point terms was off by 0.18 eV on average (8%), and missed our mark on the changes between like reactions (0.28 eV off, or about 100% of their mean size). On those molecules ωB97M-V (7%) and CCSD(T) (5%) met our marks. Taking SiF₂, SiCl₂, GeCl₂ or GeBr₂ out of a whole dimer on a perfect (100) terrace needed about twice the energy that their measured desorption temperatures imply (2.1 eV or 93% more, for an assumed prefactor of 10¹⁴ per second), which missed our mark, so a real face probably loses them by another route. RPBE has no dispersion term, so can put a state that dispersion binds, as it does a large adsorbed molecule, far too high. The methods' agreement is therefore also counted without it. A value “on a cluster” is a hybrid's on the slab, corrected to the named method on a cluster that is cut from it, and so isn't independent of that hybrid's."}]}, {"quantity": "the reaction energy, in eV", "methods_and_checks": [{"for": ["F"], "about": "Plane-wave PAW DFT on slabs in the DFT code, with no zero-point terms. A learned potential proposed the structures, r²SCAN+rVV10 converged them, and any other method is a single point on those. Against seven measured activation energies of eliminations from silanes, halodisilanes and germanes in the gas, r²SCAN+rVV10 with zero-point terms was off by 0.18 eV on average (8%), and missed our mark on the changes between like reactions (0.28 eV off, or about 100% of their mean size). On those molecules ωB97M-V (7%) and CCSD(T) (5%) met our marks. Taking SiF₂, SiCl₂, GeCl₂ or GeBr₂ out of a whole dimer on a perfect (100) terrace needed about twice the energy that their measured desorption temperatures imply (2.1 eV or 93% more, for an assumed prefactor of 10¹⁴ per second), which missed our mark, so a real face probably loses them by another route. RPBE has no dispersion term, so can put a state that dispersion binds, as it does a large adsorbed molecule, far too high. The methods' agreement is therefore also counted without it."}, {"for": ["Cl"], "about": "Plane-wave PAW DFT on slabs in the DFT code, with no zero-point terms. A learned potential proposed the structures, r²SCAN+rVV10 converged them, and any other method is a single point on those. Against seven measured activation energies of eliminations from silanes, halodisilanes and germanes in the gas, r²SCAN+rVV10 with zero-point terms was off by 0.18 eV on average (8%), and missed our mark on the changes between like reactions (0.28 eV off, or about 100% of their mean size). On those molecules ωB97M-V (7%) and CCSD(T) (5%) met our marks. Taking SiF₂, SiCl₂, GeCl₂ or GeBr₂ out of a whole dimer on a perfect (100) terrace needed about twice the energy that their measured desorption temperatures imply (2.1 eV or 93% more, for an assumed prefactor of 10¹⁴ per second), which missed our mark, so a real face probably loses them by another route. RPBE has no dispersion term, so can put a state that dispersion binds, as it does a large adsorbed molecule, far too high. The methods' agreement is therefore also counted without it. A value “on a cluster” is a hybrid's on the slab, corrected to the named method on a cluster that is cut from it, and so isn't independent of that hybrid's."}], "members": [{"member": "F", "note": "Its own record lists a doubt. Earlier steps left its group in a pit, and the value includes the relief of any strain there.", "r²SCAN+rVV10": 1.56, "HSE06-D3(BJ)": 1.49, "rev-vdW-DF2": 0.99, "RPBE": 0.19, "ωB97M-V": 1.35}, {"member": "Cl", "note": "Its own record lists a doubt. Earlier steps left its group in a pit, and the value includes the relief of any strain there. Its layer is crowded, and the value includes that strain or its relief.", "r²SCAN+rVV10": 0.28, "HSE06-D3(BJ)": 0.4, "rev-vdW-DF2": -0.03, "RPBE": -1.35, "ωB97M-V on a cluster": 0.21}], "agreement": {"margin": 0.03, "all methods but RPBE and ωB97M-V on a cluster": {"on_each_member's_sign": {"agree": 1, "disagree": 0, "too_close_to_tell": 1}, "on_each_pair's_order": {"agree": 1, "disagree": 0}}, "all methods": {"on_each_member's_sign": {"agree": 1, "disagree": 1}, "on_each_pair's_order": {"agree": 1, "disagree": 0}}, "HSE06-D3(BJ) against r²SCAN+rVV10": {"on_each_member's_sign": {"agree": 2, "disagree": 0}, "on_each_pair's_order": {"agree": 1, "disagree": 0}, "mean_difference": 0.025, "mean_absolute_difference_as_percent_of_the_mean_size": 10.3, "mean_absolute_difference_in_changes_between_members_as_percent_of_their_mean_size": 14.8}, "rev-vdW-DF2 against r²SCAN+rVV10": {"on_each_member's_sign": {"agree": 1, "disagree": 0, "too_close_to_tell": 1}, "on_each_pair's_order": {"agree": 1, "disagree": 0}, "mean_difference": -0.44, "mean_absolute_difference_as_percent_of_the_mean_size": 47.8, "mean_absolute_difference_in_changes_between_members_as_percent_of_their_mean_size": 20.3}, "RPBE against r²SCAN+rVV10": {"on_each_member's_sign": {"agree": 1, "disagree": 1}, "on_each_pair's_order": {"agree": 1, "disagree": 0}, "mean_difference": -1.5, "mean_absolute_difference_as_percent_of_the_mean_size": 163.0, "mean_absolute_difference_in_changes_between_members_as_percent_of_their_mean_size": 20.3}}}]}